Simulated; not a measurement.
{"series": "A molecule breaks one of a surface atom's bonds (the proton's relay: none; the surface: Ge(111), with one H on each top Ge atom; the site: 1; the bond: to *Ge (a back bond); the atom's end groups: Br₃; the atom's bonds to the solid: 1; the added atom: Ge)", "what_changes": "the etchant", "about": "These values are gathered from the members' own records, and the series may have further members that aren't given here. A pair of members is compared in the methods that have both. The methods disagree on it if two put it in opposite orders, each by more than any stated margin, and it's otherwise too close to tell if one is within that margin. Signs are counted likewise. A percentage is null where the mean size is within the margin. Agreement between methods doesn't show that they're right.", "quantities": [{"quantity": "the barrier from the lowest earlier minimum on the surface to the saddle, in eV", "methods_and_checks": [{"for": ["Br₂"], "about": "Plane-wave PAW DFT on slabs in VASP 6.6.1, with no zero-point terms. A learned potential proposed the structures, r²SCAN+rVV10 converged them, and any other method is a single point on those. Where 17 saddles from the same search were set against experiments, mostly for small molecules on silicon and metals, r²SCAN+rVV10's energy from the gas was off by 0.38 eV on average (70% of their mean size), and too low in 16. Against seven measured activation energies of eliminations from silanes, halodisilanes and germanes in the gas, r²SCAN+rVV10 with zero-point terms was off by 0.18 eV on average (8%), and missed our mark on the changes between like reactions (0.28 eV off, or about 100% of their mean size). On those molecules ωB97M-V (7%) and CCSD(T) (5%) met our marks. The highest step of one atom's removal didn't predict the measured activation energies of eight whole etches of Si and SiO₂, and missed our mark. Three of those, all by halogens or their atoms, had a stage for which no path to a stable product was found, and the other five were off by 0.8 eV on average (about 80%). These checks, and any counts of repeated searches, are from calculations in our DFT code, another code. The quickest 26 of 28 steps that were searched afresh in both codes had the same sort of outcome, though in one a search found only a part of the path. Their r²SCAN+rVV10 barriers and other energies differed by a mean 0.018 eV (under 2%), and by at most 0.05 eV but for two reaction energies (0.13 and 0.28 eV), whose searches probably found different products. The other 2 weren't compared. RPBE has no dispersion term, so can put a state that dispersion binds, as it does a large adsorbed molecule, far too high. The methods' agreement is therefore also counted without it."}, {"for": ["HBr", "HCl", "HF", "H₂O"], "about": "Plane-wave PAW DFT on slabs in VASP 6.6.1, with no zero-point terms. A learned potential proposed the structures, r²SCAN+rVV10 converged them, and any other method is a single point on those. Where 17 saddles from the same search were set against experiments, mostly for small molecules on silicon and metals, r²SCAN+rVV10's energy from the gas was off by 0.38 eV on average (70% of their mean size), and too low in 16. Against seven measured activation energies of eliminations from silanes, halodisilanes and germanes in the gas, r²SCAN+rVV10 with zero-point terms was off by 0.18 eV on average (8%), and missed our mark on the changes between like reactions (0.28 eV off, or about 100% of their mean size). On those molecules ωB97M-V (7%) and CCSD(T) (5%) met our marks. The highest step of one atom's removal didn't predict the measured activation energies of eight whole etches of Si and SiO₂, and missed our mark. Three of those, all by halogens or their atoms, had a stage for which no path to a stable product was found, and the other five were off by 0.8 eV on average (about 80%). These checks, and any counts of repeated searches, are from calculations in our DFT code, another code. The quickest 26 of 28 steps that were searched afresh in both codes had the same sort of outcome, though in one a search found only a part of the path. Their r²SCAN+rVV10 barriers and other energies differed by a mean 0.018 eV (under 2%), and by at most 0.05 eV but for two reaction energies (0.13 and 0.28 eV), whose searches probably found different products. The other 2 weren't compared. RPBE has no dispersion term, so can put a state that dispersion binds, as it does a large adsorbed molecule, far too high. The methods' agreement is therefore also counted without it. A value “on a cluster” is a hybrid's on the slab, corrected to the named method on a cluster that is cut from it, and so isn't independent of that hybrid's."}], "members": [{"member": "Br₂", "note": "No path was found. A search for the etchant's first reaction there has a record of its own."}, {"member": "HBr", "note": "Its own record lists a doubt. One of its states has no gap, and so no true spin state.", "r²SCAN+rVV10": 2.28, "HSE06-D3(BJ)": 2.68, "rev-vdW-DF2": 1.78, "RPBE": 1.56}, {"member": "HCl", "note": "Its own record lists a doubt.", "r²SCAN+rVV10": 2.3, "HSE06-D3(BJ)": 2.48, "rev-vdW-DF2": 2.13, "RPBE": 2.25, "ωB97M-V on a cluster": 2.67}, {"member": "HF", "note": "Its own record lists a doubt.", "r²SCAN+rVV10": 2.27, "HSE06-D3(BJ)": 2.55, "rev-vdW-DF2": 2.17, "RPBE": 2.21, "ωB97M-V on a cluster": 2.62}, {"member": "H₂O", "note": "Its own record lists a doubt.", "r²SCAN+rVV10": 2.26, "HSE06-D3(BJ)": 2.48, "rev-vdW-DF2": 2.07, "RPBE": 1.85, "ωB97M-V on a cluster": 2.58}], "agreement": {"margin": 0.03, "all methods but RPBE and ωB97M-V on a cluster": {"on_each_member's_sign": {"agree": 4, "disagree": 0}, "on_each_pair's_order": {"agree": 0, "disagree": 3, "too_close_to_tell": 3}}, "all methods": {"on_each_member's_sign": {"agree": 4, "disagree": 0}, "on_each_pair's_order": {"agree": 0, "disagree": 4, "too_close_to_tell": 2}}, "HSE06-D3(BJ) against r²SCAN+rVV10": {"on_each_member's_sign": {"agree": 4, "disagree": 0}, "on_each_pair's_order": {"agree": 0, "disagree": 0, "too_close_to_tell": 6}, "mean_difference": 0.27, "mean_absolute_difference_as_percent_of_the_mean_size": 11.9, "mean_absolute_difference_in_changes_between_members_as_percent_of_their_mean_size": null}, "rev-vdW-DF2 against r²SCAN+rVV10": {"on_each_member's_sign": {"agree": 4, "disagree": 0}, "on_each_pair's_order": {"agree": 1, "disagree": 0, "too_close_to_tell": 5}, "mean_difference": -0.24, "mean_absolute_difference_as_percent_of_the_mean_size": 10.5, "mean_absolute_difference_in_changes_between_members_as_percent_of_their_mean_size": null}, "RPBE against r²SCAN+rVV10": {"on_each_member's_sign": {"agree": 4, "disagree": 0}, "on_each_pair's_order": {"agree": 1, "disagree": 0, "too_close_to_tell": 5}, "mean_difference": -0.31, "mean_absolute_difference_as_percent_of_the_mean_size": 13.6, "mean_absolute_difference_in_changes_between_members_as_percent_of_their_mean_size": null}, "ωB97M-V on a cluster against r²SCAN+rVV10": {"on_each_member's_sign": {"agree": 3, "disagree": 0}, "on_each_pair's_order": {"agree": 1, "disagree": 0, "too_close_to_tell": 2}, "mean_difference": 0.347, "mean_absolute_difference_as_percent_of_the_mean_size": 15.2, "mean_absolute_difference_in_changes_between_members_as_percent_of_their_mean_size": null}}}, {"quantity": "the largest rise on the whole way from the reactants to the products, any desorption included, in eV", "methods_and_checks": [{"for": ["Br₂"], "about": "Plane-wave PAW DFT on slabs in VASP 6.6.1, with no zero-point terms. A learned potential proposed the structures, r²SCAN+rVV10 converged them, and any other method is a single point on those. Where 17 saddles from the same search were set against experiments, mostly for small molecules on silicon and metals, r²SCAN+rVV10's energy from the gas was off by 0.38 eV on average (70% of their mean size), and too low in 16. Against seven measured activation energies of eliminations from silanes, halodisilanes and germanes in the gas, r²SCAN+rVV10 with zero-point terms was off by 0.18 eV on average (8%), and missed our mark on the changes between like reactions (0.28 eV off, or about 100% of their mean size). On those molecules ωB97M-V (7%) and CCSD(T) (5%) met our marks. The highest step of one atom's removal didn't predict the measured activation energies of eight whole etches of Si and SiO₂, and missed our mark. Three of those, all by halogens or their atoms, had a stage for which no path to a stable product was found, and the other five were off by 0.8 eV on average (about 80%). These checks, and any counts of repeated searches, are from calculations in our DFT code, another code. The quickest 26 of 28 steps that were searched afresh in both codes had the same sort of outcome, though in one a search found only a part of the path. Their r²SCAN+rVV10 barriers and other energies differed by a mean 0.018 eV (under 2%), and by at most 0.05 eV but for two reaction energies (0.13 and 0.28 eV), whose searches probably found different products. The other 2 weren't compared. RPBE has no dispersion term, so can put a state that dispersion binds, as it does a large adsorbed molecule, far too high. The methods' agreement is therefore also counted without it."}, {"for": ["HBr", "HCl", "HF", "H₂O"], "about": "Plane-wave PAW DFT on slabs in VASP 6.6.1, with no zero-point terms. A learned potential proposed the structures, r²SCAN+rVV10 converged them, and any other method is a single point on those. Where 17 saddles from the same search were set against experiments, mostly for small molecules on silicon and metals, r²SCAN+rVV10's energy from the gas was off by 0.38 eV on average (70% of their mean size), and too low in 16. Against seven measured activation energies of eliminations from silanes, halodisilanes and germanes in the gas, r²SCAN+rVV10 with zero-point terms was off by 0.18 eV on average (8%), and missed our mark on the changes between like reactions (0.28 eV off, or about 100% of their mean size). On those molecules ωB97M-V (7%) and CCSD(T) (5%) met our marks. The highest step of one atom's removal didn't predict the measured activation energies of eight whole etches of Si and SiO₂, and missed our mark. Three of those, all by halogens or their atoms, had a stage for which no path to a stable product was found, and the other five were off by 0.8 eV on average (about 80%). These checks, and any counts of repeated searches, are from calculations in our DFT code, another code. The quickest 26 of 28 steps that were searched afresh in both codes had the same sort of outcome, though in one a search found only a part of the path. Their r²SCAN+rVV10 barriers and other energies differed by a mean 0.018 eV (under 2%), and by at most 0.05 eV but for two reaction energies (0.13 and 0.28 eV), whose searches probably found different products. The other 2 weren't compared. RPBE has no dispersion term, so can put a state that dispersion binds, as it does a large adsorbed molecule, far too high. The methods' agreement is therefore also counted without it. A value “on a cluster” is a hybrid's on the slab, corrected to the named method on a cluster that is cut from it, and so isn't independent of that hybrid's."}], "members": [{"member": "Br₂", "note": "No path was found. A search for the etchant's first reaction there has a record of its own."}, {"member": "HBr", "note": "Its own record lists a doubt. One of its states has no gap, and so no true spin state.", "r²SCAN+rVV10": 2.28, "HSE06-D3(BJ)": 2.68, "rev-vdW-DF2": 1.78, "RPBE": 1.63}, {"member": "HCl", "note": "Its own record lists a doubt.", "r²SCAN+rVV10": 2.3, "HSE06-D3(BJ)": 2.48, "rev-vdW-DF2": 2.13, "RPBE": 2.31, "ωB97M-V on a cluster": 2.67}, {"member": "HF", "note": "Its own record lists a doubt.", "r²SCAN+rVV10": 2.27, "HSE06-D3(BJ)": 2.55, "rev-vdW-DF2": 2.17, "RPBE": 2.21, "ωB97M-V on a cluster": 2.62}, {"member": "H₂O", "note": "Its own record lists a doubt.", "r²SCAN+rVV10": 2.26, "HSE06-D3(BJ)": 2.48, "rev-vdW-DF2": 2.07, "RPBE": 1.89, "ωB97M-V on a cluster": 2.58}], "agreement": {"margin": 0.03, "all methods but RPBE and ωB97M-V on a cluster": {"on_each_member's_sign": {"agree": 4, "disagree": 0}, "on_each_pair's_order": {"agree": 0, "disagree": 3, "too_close_to_tell": 3}}, "all methods": {"on_each_member's_sign": {"agree": 4, "disagree": 0}, "on_each_pair's_order": {"agree": 0, "disagree": 4, "too_close_to_tell": 2}}, "HSE06-D3(BJ) against r²SCAN+rVV10": {"on_each_member's_sign": {"agree": 4, "disagree": 0}, "on_each_pair's_order": {"agree": 0, "disagree": 0, "too_close_to_tell": 6}, "mean_difference": 0.27, "mean_absolute_difference_as_percent_of_the_mean_size": 11.9, "mean_absolute_difference_in_changes_between_members_as_percent_of_their_mean_size": null}, "rev-vdW-DF2 against r²SCAN+rVV10": {"on_each_member's_sign": {"agree": 4, "disagree": 0}, "on_each_pair's_order": {"agree": 1, "disagree": 0, "too_close_to_tell": 5}, "mean_difference": -0.24, "mean_absolute_difference_as_percent_of_the_mean_size": 10.5, "mean_absolute_difference_in_changes_between_members_as_percent_of_their_mean_size": null}, "RPBE against r²SCAN+rVV10": {"on_each_member's_sign": {"agree": 4, "disagree": 0}, "on_each_pair's_order": {"agree": 1, "disagree": 0, "too_close_to_tell": 5}, "mean_difference": -0.267, "mean_absolute_difference_as_percent_of_the_mean_size": 12.0, "mean_absolute_difference_in_changes_between_members_as_percent_of_their_mean_size": null}, "ωB97M-V on a cluster against r²SCAN+rVV10": {"on_each_member's_sign": {"agree": 3, "disagree": 0}, "on_each_pair's_order": {"agree": 1, "disagree": 0, "too_close_to_tell": 2}, "mean_difference": 0.347, "mean_absolute_difference_as_percent_of_the_mean_size": 15.2, "mean_absolute_difference_in_changes_between_members_as_percent_of_their_mean_size": null}}}, {"quantity": "the saddle's energy from the gas, in eV", "methods_and_checks": [{"for": ["Br₂"], "about": "Plane-wave PAW DFT on slabs in VASP 6.6.1, with no zero-point terms. A learned potential proposed the structures, r²SCAN+rVV10 converged them, and any other method is a single point on those. Where 17 saddles from the same search were set against experiments, mostly for small molecules on silicon and metals, r²SCAN+rVV10's energy from the gas was off by 0.38 eV on average (70% of their mean size), and too low in 16. Against seven measured activation energies of eliminations from silanes, halodisilanes and germanes in the gas, r²SCAN+rVV10 with zero-point terms was off by 0.18 eV on average (8%), and missed our mark on the changes between like reactions (0.28 eV off, or about 100% of their mean size). On those molecules ωB97M-V (7%) and CCSD(T) (5%) met our marks. The highest step of one atom's removal didn't predict the measured activation energies of eight whole etches of Si and SiO₂, and missed our mark. Three of those, all by halogens or their atoms, had a stage for which no path to a stable product was found, and the other five were off by 0.8 eV on average (about 80%). These checks, and any counts of repeated searches, are from calculations in our DFT code, another code. The quickest 26 of 28 steps that were searched afresh in both codes had the same sort of outcome, though in one a search found only a part of the path. Their r²SCAN+rVV10 barriers and other energies differed by a mean 0.018 eV (under 2%), and by at most 0.05 eV but for two reaction energies (0.13 and 0.28 eV), whose searches probably found different products. The other 2 weren't compared. RPBE has no dispersion term, so can put a state that dispersion binds, as it does a large adsorbed molecule, far too high. The methods' agreement is therefore also counted without it."}, {"for": ["HBr", "HCl", "HF", "H₂O"], "about": "Plane-wave PAW DFT on slabs in VASP 6.6.1, with no zero-point terms. A learned potential proposed the structures, r²SCAN+rVV10 converged them, and any other method is a single point on those. Where 17 saddles from the same search were set against experiments, mostly for small molecules on silicon and metals, r²SCAN+rVV10's energy from the gas was off by 0.38 eV on average (70% of their mean size), and too low in 16. Against seven measured activation energies of eliminations from silanes, halodisilanes and germanes in the gas, r²SCAN+rVV10 with zero-point terms was off by 0.18 eV on average (8%), and missed our mark on the changes between like reactions (0.28 eV off, or about 100% of their mean size). On those molecules ωB97M-V (7%) and CCSD(T) (5%) met our marks. The highest step of one atom's removal didn't predict the measured activation energies of eight whole etches of Si and SiO₂, and missed our mark. Three of those, all by halogens or their atoms, had a stage for which no path to a stable product was found, and the other five were off by 0.8 eV on average (about 80%). These checks, and any counts of repeated searches, are from calculations in our DFT code, another code. The quickest 26 of 28 steps that were searched afresh in both codes had the same sort of outcome, though in one a search found only a part of the path. Their r²SCAN+rVV10 barriers and other energies differed by a mean 0.018 eV (under 2%), and by at most 0.05 eV but for two reaction energies (0.13 and 0.28 eV), whose searches probably found different products. The other 2 weren't compared. RPBE has no dispersion term, so can put a state that dispersion binds, as it does a large adsorbed molecule, far too high. The methods' agreement is therefore also counted without it. A value “on a cluster” is a hybrid's on the slab, corrected to the named method on a cluster that is cut from it, and so isn't independent of that hybrid's."}], "members": [{"member": "Br₂", "note": "No path was found. A search for the etchant's first reaction there has a record of its own."}, {"member": "HBr", "note": "Its own record lists a doubt. One of its states has no gap, and so no true spin state.", "r²SCAN+rVV10": 2.03, "HSE06-D3(BJ)": 2.35, "rev-vdW-DF2": 1.51, "RPBE": 1.63}, {"member": "HCl", "note": "Its own record lists a doubt.", "r²SCAN+rVV10": 2.05, "HSE06-D3(BJ)": 2.2, "rev-vdW-DF2": 1.88, "RPBE": 2.31, "ωB97M-V on a cluster": 2.42}, {"member": "HF", "note": "Its own record lists a doubt.", "r²SCAN+rVV10": 1.99, "HSE06-D3(BJ)": 2.31, "rev-vdW-DF2": 1.91, "RPBE": 2.16, "ωB97M-V on a cluster": 2.4}, {"member": "H₂O", "note": "Its own record lists a doubt.", "r²SCAN+rVV10": 1.98, "HSE06-D3(BJ)": 2.24, "rev-vdW-DF2": 1.82, "RPBE": 1.89, "ωB97M-V on a cluster": 2.36}], "agreement": {"margin": 0.03, "all methods but RPBE and ωB97M-V on a cluster": {"on_each_member's_sign": {"agree": 4, "disagree": 0}, "on_each_pair's_order": {"agree": 0, "disagree": 5, "too_close_to_tell": 1}}, "all methods": {"on_each_member's_sign": {"agree": 4, "disagree": 0}, "on_each_pair's_order": {"agree": 0, "disagree": 5, "too_close_to_tell": 1}}, "HSE06-D3(BJ) against r²SCAN+rVV10": {"on_each_member's_sign": {"agree": 4, "disagree": 0}, "on_each_pair's_order": {"agree": 2, "disagree": 2, "too_close_to_tell": 2}, "mean_difference": 0.263, "mean_absolute_difference_as_percent_of_the_mean_size": 13.0, "mean_absolute_difference_in_changes_between_members_as_percent_of_their_mean_size": 228.0}, "rev-vdW-DF2 against r²SCAN+rVV10": {"on_each_member's_sign": {"agree": 4, "disagree": 0}, "on_each_pair's_order": {"agree": 1, "disagree": 2, "too_close_to_tell": 3}, "mean_difference": -0.232, "mean_absolute_difference_as_percent_of_the_mean_size": 11.6, "mean_absolute_difference_in_changes_between_members_as_percent_of_their_mean_size": 532.0}, "RPBE against r²SCAN+rVV10": {"on_each_member's_sign": {"agree": 4, "disagree": 0}, "on_each_pair's_order": {"agree": 2, "disagree": 2, "too_close_to_tell": 2}, "mean_difference": -0.015, "mean_absolute_difference_as_percent_of_the_mean_size": 11.4, "mean_absolute_difference_in_changes_between_members_as_percent_of_their_mean_size": 896.0}, "ωB97M-V on a cluster against r²SCAN+rVV10": {"on_each_member's_sign": {"agree": 3, "disagree": 0}, "on_each_pair's_order": {"agree": 1, "disagree": 0, "too_close_to_tell": 2}, "mean_difference": 0.387, "mean_absolute_difference_as_percent_of_the_mean_size": 19.3, "mean_absolute_difference_in_changes_between_members_as_percent_of_their_mean_size": 57.1}}}, {"quantity": "the reaction energy, in eV", "methods_and_checks": [{"for": ["Br₂"], "about": "Plane-wave PAW DFT on slabs in VASP 6.6.1, with no zero-point terms. A learned potential proposed the structures, r²SCAN+rVV10 converged them, and any other method is a single point on those. Where 17 saddles from the same search were set against experiments, mostly for small molecules on silicon and metals, r²SCAN+rVV10's energy from the gas was off by 0.38 eV on average (70% of their mean size), and too low in 16. Against seven measured activation energies of eliminations from silanes, halodisilanes and germanes in the gas, r²SCAN+rVV10 with zero-point terms was off by 0.18 eV on average (8%), and missed our mark on the changes between like reactions (0.28 eV off, or about 100% of their mean size). On those molecules ωB97M-V (7%) and CCSD(T) (5%) met our marks. The highest step of one atom's removal didn't predict the measured activation energies of eight whole etches of Si and SiO₂, and missed our mark. Three of those, all by halogens or their atoms, had a stage for which no path to a stable product was found, and the other five were off by 0.8 eV on average (about 80%). These checks, and any counts of repeated searches, are from calculations in our DFT code, another code. The quickest 26 of 28 steps that were searched afresh in both codes had the same sort of outcome, though in one a search found only a part of the path. Their r²SCAN+rVV10 barriers and other energies differed by a mean 0.018 eV (under 2%), and by at most 0.05 eV but for two reaction energies (0.13 and 0.28 eV), whose searches probably found different products. The other 2 weren't compared. RPBE has no dispersion term, so can put a state that dispersion binds, as it does a large adsorbed molecule, far too high. The methods' agreement is therefore also counted without it."}, {"for": ["HBr", "HCl", "HF", "H₂O"], "about": "Plane-wave PAW DFT on slabs in VASP 6.6.1, with no zero-point terms. A learned potential proposed the structures, r²SCAN+rVV10 converged them, and any other method is a single point on those. Where 17 saddles from the same search were set against experiments, mostly for small molecules on silicon and metals, r²SCAN+rVV10's energy from the gas was off by 0.38 eV on average (70% of their mean size), and too low in 16. Against seven measured activation energies of eliminations from silanes, halodisilanes and germanes in the gas, r²SCAN+rVV10 with zero-point terms was off by 0.18 eV on average (8%), and missed our mark on the changes between like reactions (0.28 eV off, or about 100% of their mean size). On those molecules ωB97M-V (7%) and CCSD(T) (5%) met our marks. The highest step of one atom's removal didn't predict the measured activation energies of eight whole etches of Si and SiO₂, and missed our mark. Three of those, all by halogens or their atoms, had a stage for which no path to a stable product was found, and the other five were off by 0.8 eV on average (about 80%). These checks, and any counts of repeated searches, are from calculations in our DFT code, another code. The quickest 26 of 28 steps that were searched afresh in both codes had the same sort of outcome, though in one a search found only a part of the path. Their r²SCAN+rVV10 barriers and other energies differed by a mean 0.018 eV (under 2%), and by at most 0.05 eV but for two reaction energies (0.13 and 0.28 eV), whose searches probably found different products. The other 2 weren't compared. RPBE has no dispersion term, so can put a state that dispersion binds, as it does a large adsorbed molecule, far too high. The methods' agreement is therefore also counted without it. A value “on a cluster” is a hybrid's on the slab, corrected to the named method on a cluster that is cut from it, and so isn't independent of that hybrid's."}], "members": [{"member": "Br₂", "note": "Its own record lists a doubt. A search for the etchant's first reaction there has a record of its own.", "r²SCAN+rVV10": -1.69, "HSE06-D3(BJ)": -1.41, "rev-vdW-DF2": -1.44, "RPBE": -1.96}, {"member": "HBr", "note": "Its own record lists a doubt. One of its states has no gap, and so no true spin state.", "r²SCAN+rVV10": 0.3, "HSE06-D3(BJ)": 0.61, "rev-vdW-DF2": 0.41, "RPBE": -0.3, "ωB97M-V on a cluster": 0.5}, {"member": "HCl", "note": "Its own record lists a doubt.", "r²SCAN+rVV10": 0.42, "HSE06-D3(BJ)": 0.76, "rev-vdW-DF2": 0.54, "RPBE": -0.16, "ωB97M-V on a cluster": 0.61}, {"member": "HF", "note": "Its own record lists a doubt.", "r²SCAN+rVV10": 0.52, "HSE06-D3(BJ)": 0.95, "rev-vdW-DF2": 0.66, "RPBE": -0.09, "ωB97M-V on a cluster": 0.71}, {"member": "H₂O", "note": "Its own record lists a doubt.", "r²SCAN+rVV10": 0.76, "HSE06-D3(BJ)": 1.16, "rev-vdW-DF2": 0.9, "RPBE": 0.19, "ωB97M-V on a cluster": 0.95}], "agreement": {"margin": 0.03, "all methods but RPBE and ωB97M-V on a cluster": {"on_each_member's_sign": {"agree": 5, "disagree": 0}, "on_each_pair's_order": {"agree": 10, "disagree": 0}}, "all methods": {"on_each_member's_sign": {"agree": 2, "disagree": 3}, "on_each_pair's_order": {"agree": 10, "disagree": 0}}, "HSE06-D3(BJ) against r²SCAN+rVV10": {"on_each_member's_sign": {"agree": 5, "disagree": 0}, "on_each_pair's_order": {"agree": 10, "disagree": 0}, "mean_difference": 0.352, "mean_absolute_difference_as_percent_of_the_mean_size": 47.7, "mean_absolute_difference_in_changes_between_members_as_percent_of_their_mean_size": 7.6}, "rev-vdW-DF2 against r²SCAN+rVV10": {"on_each_member's_sign": {"agree": 5, "disagree": 0}, "on_each_pair's_order": {"agree": 10, "disagree": 0}, "mean_difference": 0.152, "mean_absolute_difference_as_percent_of_the_mean_size": 20.6, "mean_absolute_difference_in_changes_between_members_as_percent_of_their_mean_size": 5.9}, "RPBE against r²SCAN+rVV10": {"on_each_member's_sign": {"agree": 2, "disagree": 3}, "on_each_pair's_order": {"agree": 10, "disagree": 0}, "mean_difference": -0.526, "mean_absolute_difference_as_percent_of_the_mean_size": 71.3, "mean_absolute_difference_in_changes_between_members_as_percent_of_their_mean_size": 13.9}, "ωB97M-V on a cluster against r²SCAN+rVV10": {"on_each_member's_sign": {"agree": 4, "disagree": 0}, "on_each_pair's_order": {"agree": 6, "disagree": 0}, "mean_difference": 0.192, "mean_absolute_difference_as_percent_of_the_mean_size": 38.5, "mean_absolute_difference_in_changes_between_members_as_percent_of_their_mean_size": 2.0}}}, {"quantity": "the adsorption energy, in eV", "methods_and_checks": ["Plane-wave PAW DFT on slabs in VASP 6.6.1, with no zero-point terms. A learned potential proposed the structures, r²SCAN+rVV10 converged them, and any other method is a single point on those. Where 17 saddles from the same search were set against experiments, mostly for small molecules on silicon and metals, r²SCAN+rVV10's energy from the gas was off by 0.38 eV on average (70% of their mean size), and too low in 16. Against seven measured activation energies of eliminations from silanes, halodisilanes and germanes in the gas, r²SCAN+rVV10 with zero-point terms was off by 0.18 eV on average (8%), and missed our mark on the changes between like reactions (0.28 eV off, or about 100% of their mean size). On those molecules ωB97M-V (7%) and CCSD(T) (5%) met our marks. The highest step of one atom's removal didn't predict the measured activation energies of eight whole etches of Si and SiO₂, and missed our mark. Three of those, all by halogens or their atoms, had a stage for which no path to a stable product was found, and the other five were off by 0.8 eV on average (about 80%). These checks, and any counts of repeated searches, are from calculations in our DFT code, another code. The quickest 26 of 28 steps that were searched afresh in both codes had the same sort of outcome, though in one a search found only a part of the path. Their r²SCAN+rVV10 barriers and other energies differed by a mean 0.018 eV (under 2%), and by at most 0.05 eV but for two reaction energies (0.13 and 0.28 eV), whose searches probably found different products. The other 2 weren't compared. RPBE has no dispersion term, so can put a state that dispersion binds, as it does a large adsorbed molecule, far too high. The methods' agreement is therefore also counted without it. A value “on a cluster” is a hybrid's on the slab, corrected to the named method on a cluster that is cut from it, and so isn't independent of that hybrid's."], "members": [{"member": "HBr", "note": "Its own record lists a doubt. One of its states has no gap, and so no true spin state.", "r²SCAN+rVV10": -0.25, "HSE06-D3(BJ)": -0.32, "rev-vdW-DF2": -0.26, "RPBE": 0.07, "ωB97M-V on a cluster": -0.27}, {"member": "HCl", "note": "Its own record lists a doubt.", "r²SCAN+rVV10": -0.25, "HSE06-D3(BJ)": -0.29, "rev-vdW-DF2": -0.25, "RPBE": 0.06, "ωB97M-V on a cluster": -0.25}, {"member": "HF", "note": "Its own record lists a doubt.", "r²SCAN+rVV10": -0.28, "HSE06-D3(BJ)": -0.24, "rev-vdW-DF2": -0.26, "RPBE": -0.05, "ωB97M-V on a cluster": -0.22}, {"member": "H₂O", "note": "Its own record lists a doubt.", "r²SCAN+rVV10": -0.28, "HSE06-D3(BJ)": -0.24, "rev-vdW-DF2": -0.25, "RPBE": 0.03, "ωB97M-V on a cluster": -0.23}], "agreement": {"margin": 0.03, "all methods but RPBE and ωB97M-V on a cluster": {"on_each_member's_sign": {"agree": 4, "disagree": 0}, "on_each_pair's_order": {"agree": 0, "disagree": 0, "too_close_to_tell": 6}}, "all methods": {"on_each_member's_sign": {"agree": 1, "disagree": 2, "too_close_to_tell": 1}, "on_each_pair's_order": {"agree": 0, "disagree": 3, "too_close_to_tell": 3}}, "HSE06-D3(BJ) against r²SCAN+rVV10": {"on_each_member's_sign": {"agree": 4, "disagree": 0}, "on_each_pair's_order": {"agree": 0, "disagree": 0, "too_close_to_tell": 6}, "mean_difference": -0.0075, "mean_absolute_difference_as_percent_of_the_mean_size": 17.9, "mean_absolute_difference_in_changes_between_members_as_percent_of_their_mean_size": null}, "rev-vdW-DF2 against r²SCAN+rVV10": {"on_each_member's_sign": {"agree": 4, "disagree": 0}, "on_each_pair's_order": {"agree": 0, "disagree": 0, "too_close_to_tell": 6}, "mean_difference": 0.01, "mean_absolute_difference_as_percent_of_the_mean_size": 5.7, "mean_absolute_difference_in_changes_between_members_as_percent_of_their_mean_size": null}, "RPBE against r²SCAN+rVV10": {"on_each_member's_sign": {"agree": 1, "disagree": 2, "too_close_to_tell": 1}, "on_each_pair's_order": {"agree": 0, "disagree": 0, "too_close_to_tell": 6}, "mean_difference": 0.293, "mean_absolute_difference_as_percent_of_the_mean_size": 110.4, "mean_absolute_difference_in_changes_between_members_as_percent_of_their_mean_size": null}, "ωB97M-V on a cluster against r²SCAN+rVV10": {"on_each_member's_sign": {"agree": 4, "disagree": 0}, "on_each_pair's_order": {"agree": 0, "disagree": 0, "too_close_to_tell": 6}, "mean_difference": 0.0225, "mean_absolute_difference_as_percent_of_the_mean_size": 12.3, "mean_absolute_difference_in_changes_between_members_as_percent_of_their_mean_size": null}}}]}